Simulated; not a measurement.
{"formula": "MnCr2S4", "space_group": "C2/m", "property": "band gap", "method": {"name": "HSE06, without phonons or spin–orbit coupling", "program": "dft", "known_error": "In our tests on 44 magnetic insulators of 3d metals, HSE06 missed the measured gap, mostly an edge of absorption, by 0.7 eV on average, and was usually too wide."}, "notes": ["Whether the gap is direct is judged in the zone of the magnetic cell, which is twice as large as the crystal's primitive cell and folds its bands.", "HSE06 can open a false gap in a magnetic chalcogenide, pnictide or intermetallic compound of V, Cr, Fe, Co or Ni that is really a metal, or make a real gap far too wide: in one of our tests three times the measured one.", "The remaining notes are on the crystal's structure and ground state.", "A real form can lie above another if it is made at high pressure or temperature. DFT can also misrank two forms, as r²SCAN puts rutile above anatase, and hcp Co above bcc.", "r²SCAN can choose the wrong magnetic order, or give one to a crystal that really has none."], "values": {"band_gap_eV": 1.87, "gap_type": "indirect", "least_direct_gap_eV": 1.94}, "structure": {"cell": {"a": 13.149, "b": 3.504, "c": 5.971, "beta": 117.55}, "sites": [["Mn", "2a", 0, 0, 0], ["Cr", "4i", 0.2571, 0, 0.2411], ["S", "4i", 0.1299, 0, 0.7982], ["S", "4i", 0.3597, 0, 0.6995]], "relaxed_in": "r²SCAN", "starting_structure": "a calculated one from the Materials Project"}, "ground_state": {"method": "r²SCAN", "program": "dft", "energy_above_hull_meV_per_atom": 32, "band_gap_eV": 0.98, "magnetic_order": "antiferromagnetic"}, "notes_on_the_results": {"notes": ["The remaining notes are on the crystal's structure and ground state.", "The crystal lies 32 meV per atom above another structure of this formula, a measured one (COD 9012044) in space group Fd-3m."]}, "run_times": {"this_property": ["HSE06 single point with band energies (14 atoms, 36 k-points, bands at 4 k-points, spin-polarised): 41 s on 16 vCPUs (AMD EPYC)."]}}